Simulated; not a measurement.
{"formula": "C8H8Cl2CuN4O8", "space_group": "C2/c", "property": "band gap", "method": {"name": "HSE06, without phonons or spin–orbit coupling", "program": "dft", "known_error": "In our tests on nine magnetic oxides of copper, HSE06's gap was always wider than the measured one, by 1.4 eV on average."}, "notes": ["Whether the gap is direct is left open, since the calculated cell is nearly 2 copies of a smaller one, whose bands it folds together.", "Excitations within a partly filled d shell can absorb light far below this gap.", "The remaining notes are on the crystal's structure and ground state.", "r²SCAN+rVV10 can choose the wrong magnetic order, or give one to a crystal that really has none."], "values": {"band_gap_eV": 3.88, "gap_type": null, "least_direct_gap_eV": null, "sizes_of_the_largest_moments_within_atomic_spheres_μB": {"Cu": 0.72}}, "structure": {"cell": {"a": 13.728, "b": 9.62, "c": 9.766, "beta": 97.97}, "sites": [["Cu", "4e", 0, 0.2501, 0.25], ["C", "8f", 0.0728, 0.0117, 0.4225], ["C", "8f", 0.0764, 0.0858, 0.0276], ["C", "8f", 0.0773, 0.4803, 0.4324], ["C", "8f", 0.0793, 0.4209, 0.0361], ["O", "8f", 0.1571, 0.2274, 0.615], ["O", "8f", 0.1735, 0.2601, 0.2942], ["O", "8f", 0.2061, 0.2452, 0.8567], ["O", "8f", 0.2258, 0.4377, 0.7127], ["N", "8f", 0.0021, 0.4009, 0.1033], ["N", "8f", 0.0036, 0.0981, 0.1045], ["H", "8f", 0.1328, 0.0199, 0.3618], ["H", "8f", 0.1397, 0.1528, 0.0489], ["H", "8f", 0.1403, 0.4646, 0.3791], ["H", "8f", 0.1452, 0.3612, 0.0661], ["Cl", "8f", 0.2272, 0.2873, 0.7216]], "relaxed_in": "r²SCAN+rVV10", "starting_structure": "a measured one, of the deuterated compound, from the Crystallography Open Database"}, "ground_state": {"method": "r²SCAN+rVV10", "program": "dft", "energy_above_hull_meV_per_atom": 748, "band_gap_eV": 1.69, "magnetic_order": "antiferromagnetic"}, "run_times": {"this_property": ["HSE06 single point with band energies (62 atoms, 18 k-points, bands at 6 k-points, spin-polarised): 2.1 min on 32 vCPUs (AMD EPYC)."]}}